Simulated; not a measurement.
{"formula": "AgIn3Sb2Te2", "space_group": "P-4m2", "property": "refractive index and optical absorption", "method": {"name": "r²SCAN+rVV10 by independent particles, moved to HSE06's gap, without excitons, local fields, phonons or spin–orbit coupling", "program": "dft"}, "notes": ["The remaining notes are on the crystal's structure and ground state.", "r²SCAN+rVV10 puts Cu's and Ag's filled d levels too high, so such a compound's gap is typically 0.6 to 1.1 eV too narrow, and can close."], "caution": "Some of these results are doubtful; see the notes after them.", "structure": {"cell": {"a": 4.579, "c": 13.01}, "sites": [["Ag", "1a", 0, 0, 0], ["In", "1d", 0, 0, 0.5], ["In", "2f", 0.5, 0.5, 0.2485], ["Sb", "2g", 0, 0.5, 0.374], ["Te", "2g", 0, 0.5, 0.8799]], "relaxed_in": "r²SCAN+rVV10", "starting_structure": "a calculated one, made by putting other elements into a structure from the Materials Project or the Crystallography Open Database and relaxing it with the learned potential PET-OMat"}, "values": {"refractive_index_at_589_nm": null, "onset_of_direct_absorption_at_1_per_μm_eV": null}, "ground_state": {"method": "r²SCAN+rVV10", "program": "dft", "energy_above_hull_meV_per_atom": 12, "magnetic_order": "none"}, "notes_on_the_results": {"notes": ["The unshifted direct gap is under 0.15 eV. The dipoles grow as one over that gap, and a shift doesn't shrink them, so the absorption near the edge can be far too high. So none of the figures in these notes is given as a value.", "Optical spectrum by independent particles, in the DFT code with r²SCAN+rVV10, without excitons, local fields, phonons or spin–orbit coupling. Every transition is moved up by 0.36 eV, which makes the least direct gap 0.45 eV, as in HSE06. That is also its band gap.", "The transition across r²SCAN+rVV10's least direct gap, at Γ, is allowed: its Kane energy 2|p|²/m is 5.8 eV, as a mean over polarisations (8.7 across c and 0.00 along c). That is summed over the 2 transitions within about 0.03 eV of the lowest. Another strong one lies only 0.15 eV higher, and isn't counted.", "Averaged over polarisations, absorption reaches 1 per μm (10⁴ cm⁻¹) at 0.51 eV, which is 0.05 eV above the band gap of 0.45 eV, and 10 per μm at 1.63 eV. At 589 nm (2.10 eV) it is 18 per μm.", "Some polarisation reaches 1 per μm at 0.48 eV, and at 0.64 eV all of them do, a spread of 0.16 eV. By axis, it is first reached at 0.48 eV across c and 0.64 eV along c.", "Up to 7 eV, the mean ε₂ has peaks of 9.8 at 2.9 eV and 17 at 4.0 eV.", "With the ions held, the mean permittivity is 12.02 in the static limit, for a long-wave index of 3.47 and a birefringence of 0.012. At 589 nm the mean refractive index is 4.14 (4.08 across c and 4.25 along c), with a birefringence of 0.162. That photon's energy lies above the direct gap, so the index there is the real part of a complex one, and can change fast with the wavelength. The mean index doesn't rise from 656 nm to 486, where it is 3.59 and 3.48, so it has no Abbe number.", "Sunlight (AM1.5G) offers 66.8 mA/cm² above the band gap of 0.45 eV, of which a film 500 nm thick on a mirror, with no reflection at its front, absorbs 63.9. With only the radiative loss of a perfect absorber with that gap, the film's efficiency would be 11.7%.", "The shift exceeds the gap that it corrects, so the strength of the absorption near the edge is uncertain. If p, d or f levels of Sb and Te form a band edge, spin–orbit coupling mixes them, which can shrink the spread between polarisations."], "on_the_method": {"known_error": "Our tests don't cover a spectrum that fails its checks."}}, "run_times": {"this_property": ["HSE06 single point with band energies, 2 runs (8 atoms, 50 k-points): 34 s (bands at 1 k-point) and 45 s (bands at 3 k-points) on 16 vCPUs (AMD EPYC).", "HSE06 single point (8 atoms, 50 k-points): 32 s on 16 vCPUs (AMD EPYC).", "r²SCAN+rVV10 single point with independent-particle optics, 2 runs (8 atoms, 256 k-points): 59 s (1 k-point for the optics, 12 empty bands) and 38 min (48 empty bands) on 4 vCPUs (Intel Xeon).", "Together these used 3.1 vCPU-hours."]}}